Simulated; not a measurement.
{"formula": "YAuO", "space_group": "P4/nmm", "property": "Mössbauer parameters", "of": {"nucleus": "197Au"}, "method": {"name": "r²SCAN", "program": "dft", "known_error": "Those of linear gold(I) were 11 to 38% too small, and those of square-planar gold(III) up to 1.9 mm/s off, most of all where the measured one is near zero."}, "notes": ["Spin–orbit coupling is left out, which can move the gradients at and beside Au. In our tests it moved some heavy elements' by next to nothing, and Bi's in Bi₂Se₃ by over half.", "The line was fitted to shifts from −1.47 to +2.45 mm/s, so one outside that range may be further off."], "caution": "The crystal's structure or ground state is in some doubt; see the notes after the results.", "structure": {"origin_choice": 2, "cell": {"a": 3.85, "c": 7.203}, "sites": [["Y", "2c", 0.25, 0.25, 0.1542], ["Au", "2c", 0.25, 0.25, 0.5792], ["O", "2a", 0.75, 0.25, 0]], "relaxed_in": "r²SCAN", "starting_structure": "a calculated one from the Alexandria database"}, "values": {"sites": {"Au": {"isomer_shift_mm_per_s": null, "quadrupole_splitting_mm_per_s": 1.63, "Vzz_1e21_V_per_m2": 15.3, "asymmetry": 0, "Vzz_axis": "along c (towards a neighbouring Y)"}}}, "ground_state": {"method": "r²SCAN", "program": "dft", "energy_above_hull_meV_per_atom": 49, "magnetic_order": "none"}, "notes_on_the_results": {"notes": ["The parameters are for atoms at rest. Velocities are for the γ ray of 77.3 keV. The splitting has the sign of eQVzz, for the ground level's tabulated quadrupole moment Q of +547 mb (Stone, IAEA, INDC(NDS)-0833, 2021).", "At Au the isomer shift comes out as +5.66 mm/s.", "By Löwdin's projections in the DFT code, Au's d orbitals hold 9.75 electrons, and dxy + dx²−y² − (dxz + dyz)/2 − dz² is +0.02, with z along the axis of Vzz. These counts move charge from anions to cations, so they compare only between sites with like neighbours, and to about 0.03 electron. A positive imbalance makes Vzz more positive, but uneven p orbitals, which aren't counted, often outweigh it.", "The isomer shift is against a source in Pt, from the density at the nucleus by a straight line that is fitted to the measured shifts of 12 sites. It misses those by nearly a fifth of their range, so the shift isn't given as a value.", "The remaining notes are on the crystal's structure and ground state.", "The ground state's bands, in r²SCAN, touch or overlap only slightly, and that functional can close a real gap."]}, "run_times": {"this_property": ["r²SCAN single point with electric field gradients (6 atoms, 3,600 k-points): 28 s on 4 vCPUs (Intel Xeon).", "r²SCAN single point with electric field gradients on a coarser k-mesh as a check (6 atoms, 1,728 k-points): 11 s on 4 vCPUs (Intel Xeon).", "r²SCAN single point (6 atoms, 810 k-points): 12 s on 4 vCPUs (AMD EPYC).", "Together these used 3.4 vCPU-minutes."]}}